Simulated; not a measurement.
{"material": "amorphous SiO₂/largely crystalline HfO₂ with an oxide layer of 75% Sr and 25% Ta", "family": "dipole layers between amorphous silica and largely crystalline hafnia", "design": {"dopant": "Sr", "codopant": "Ta", "share": 25}, "added_cations_1e14_per_cm2": {"Sr": 5.44, "Ta": 1.81}, "method": "Learned potentials made this structure. NEP89 quenched the two films, and PET-MAD relaxed them, and then, with every mass set to 25 u, melted the middle of the stack at 5000 K, held it at 3200 K for 4.5 ps, cooled it to 1400 K in 9 ps and then to 100 K, and relaxed it. r²SCAN at 500 eV (PAW, Γ point, dipole correction) then relaxed it for up to 12 steps, towards 0.12 eV/Å. Atoms tagged 0 stayed where the potentials put them, and those tagged 2 moved as one body. The undoped stacks' and crystalline oxides' values were calculated beforehand in the DFT code, with the same PAW files. A threshold shift is the vacuum step of a blank, which is the same stack with a layer of HfO₂, less this stack's.", "check_against_measurements": "This method missed its check: for six elements, differences between mean shifts were 0.32 V off, where 0.25 was allowed and predicting no change gives 0.44. That supports a large change's direction, and not its size. The other quantities are unchecked. Measured with Sr alone, in other stacks: the most negative of five caps of unknown dose (Kirsch et al., Applied Physics Letters, 2008), whose shifts were 0.25 to 0.6 V in size (Sivasubramani et al., VLSI Symposium 2007).", "limits": "There is no silicon channel, gate metal or fixed charge, and the layer was put at the interface by hand. The potentials have no explicit long-range electrostatics. PET-MAD's energies favour large dipoles more than r²SCAN's do, so it probably exaggerates differences between layers. The slab's free faces can set its gap. The melt's height is fixed by an assumed volume for each oxide, which the added thickness mostly repeats.", "note": "This is one small glass. Its step scatters from glass to glass by 0.6 to 1.2 V, depending on the layer, so only the mean of many is a prediction. A state's shares are as the DFT code divides it among the atoms, and another division would give other shares.", "zero_of_the_shifts": "The blank only adds HfO₂ to HfO₂, which should shift nothing, yet its vacuum step lies 0.26 ± 0.05 V from that of the stack with no layer, for an unknown cause. So the zero of these shifts is unsure by about that much, and those from the blank were mostly more negative than the measured ones.", "threshold_shift_of_all_cells_V": {"mean": -0.908, "standard_error": 0.078, "cells": 128, "mean_from_the_stack_with_no_layer": -0.643}, "r2SCAN": {"vacuum_step_hafnia_less_silica_eV": -1.36, "slab_gap_eV": 3.893, "highest_filled_state_shares": {"Si": 0.02, "O": 0.95, "Hf": 0.01, "Sr": 0.02, "Ta": 0.0}, "lowest_empty_state_shares": {"Si": 0.0, "O": 0.4, "Hf": 0.59, "Sr": 0.0, "Ta": 0.01}, "threshold_shift_V": -0.573, "largest_force_left_eV_per_angstrom": 0.097, "dopants": {"Sr": {"effective_coordination_number": 5.62, "oxygen_bond_angstrom": 2.546, "share_of_its_oxygens_on_Si": 0.52, "share_of_its_oxygens_on_Hf": 0.61}, "Ta": {"effective_coordination_number": 5.14, "oxygen_bond_angstrom": 1.951, "share_of_its_oxygens_on_Si": 0.27, "share_of_its_oxygens_on_Hf": 0.73}}, "Si_O_Si_bridges": 40, "oxygens_on_one_Si": 16, "O_O_bonds": 0}, "structure_from_the_learned_potentials": {"cell_angstrom": [10.5, 10.5, 29.0], "elements": "Si O O O O Si Si O O O Si O Si O O Si Si O Si Si O O O O O O O Si O O Si O O O O O O O Si O Si Si O O Si O Si O O O O Si O O O O Si O O O Si O O Si O O Si O O Si Si Si O Hf Hf O O O O O O O O Hf O Hf O O O O O Hf O Hf O Hf O O O O O Hf Hf O O Hf Hf O O O O O Hf Hf O O O O Hf Hf O O O O Hf Hf O O O O Hf Hf O O Hf Hf O Hf Hf O O O Hf O O Sr Ta O Sr O Sr O O O Sr Sr O O O Sr O Ta O", "tags": "0000010110110111001010101011001011000011011001010110110111100001101001002212221211111122212121211221211122121112221111221221121112222221122122111111111111111111111", "positions_angstrom": [[2.89, 8.423, 5.733], [7.888, 6.806, 6.081], [8.286, 2.009, 7.059], [9.665, 8.575, 5.585], [4.387, 8.602, 5.158], [7.568, 0.782, 13.802], [6.776, 9.222, 8.614], [4.065, 3.172, 9.914], [0.523, 5.704, 13.073], [8.072, 8.752, 7.751], [1.953, 9.342, 11.051], [1.932, 7.295, 14.831], [1.938, 3.24, 6.8], [7.287, 10.428, 9.542], [5.964, 4.968, 13.238], [8.848, 5.898, 9.848], [1.843, 8.073, 8.274], [3.144, 2.26, 6.32], [6.652, 4.222, 17.133], [1.388, 6.0, 6.275], [6.407, 2.098, 10.46], [4.971, 0.527, 5.568], [1.683, 8.461, 12.412], [1.742, 9.541, 5.376], [8.668, 7.475, 10.356], [8.966, 5.626, 8.269], [7.292, 5.564, 10.355], [5.984, 6.539, 13.499], [0.643, 9.047, 7.733], [0.4, 2.81, 6.496], [0.121, 1.151, 10.113], [2.182, 4.626, 6.037], [2.779, 9.84, 14.416], [6.638, 10.124, 14.479], [7.006, 9.18, 5.323], [5.868, 2.868, 6.012], [1.496, 6.551, 7.806], [10.315, 5.756, 5.977], [1.722, 8.67, 14.016], [6.206, 8.059, 9.606], [8.16, 8.385, 6.156], [7.579, 0.987, 10.728], [6.954, 2.251, 13.884], [10.125, 0.452, 6.105], [8.85, 5.644, 6.646], [1.453, 2.048, 10.442], [0.329, 9.528, 6.195], [2.032, 8.24, 9.842], [4.987, 1.571, 8.071], [10.357, 3.309, 12.46], [1.964, 4.426, 11.038], [9.874, 1.693, 7.077], [0.553, 10.241, 10.804], [7.379, 0.302, 12.187], [2.157, 7.042, 5.298], [6.392, 7.431, 12.097], [7.059, 7.173, 10.666], [10.02, 5.175, 10.645], [7.298, 6.844, 14.454], [5.635, 9.435, 7.488], [4.702, 1.822, 6.479], [6.578, 3.609, 8.374], [3.113, 8.473, 7.35], [0.504, 4.608, 11.824], [3.23, 10.23, 11.267], [1.97, 3.516, 8.385], [2.413, 3.3, 9.934], [10.328, 1.296, 8.562], [8.047, 4.34, 6.182], [5.487, 2.652, 9.224], [7.188, 3.207, 6.904], [5.518, 9.542, 5.874], [3.557, 2.13, 22.015], [0.057, 0.66, 23.408], [1.201, 3.139, 16.368], [7.053, 2.13, 22.019], [5.302, 4.618, 23.785], [5.308, 7.059, 23.835], [8.912, 8.576, 20.239], [5.309, 9.867, 23.781], [5.316, 9.012, 20.201], [1.307, 6.023, 19.594], [8.804, 3.29, 20.186], [3.499, 9.356, 19.334], [7.116, 2.652, 17.296], [0.021, 4.421, 19.646], [0.054, 4.658, 21.828], [0.051, 7.381, 22.022], [0.062, 9.909, 21.823], [8.236, 0.679, 19.504], [1.81, 9.864, 23.779], [3.434, 5.96, 19.907], [3.554, 4.659, 21.829], [3.409, 2.56, 19.292], [0.055, 2.133, 22.021], [7.185, 2.353, 19.272], [1.691, 8.66, 20.181], [3.555, 7.379, 22.025], [8.803, 4.618, 23.783], [5.319, 4.499, 16.312], [7.059, 7.377, 22.016], [7.73, 7.216, 16.344], [0.062, 7.696, 19.397], [3.626, 9.741, 17.337], [1.809, 1.806, 23.831], [3.558, 0.66, 23.406], [2.913, 0.622, 16.085], [8.801, 7.062, 23.842], [9.254, 6.021, 19.514], [10.281, 4.096, 15.19], [6.148, 0.084, 18.148], [3.561, 9.904, 21.824], [7.055, 5.911, 23.412], [8.803, 3.248, 22.31], [5.323, 2.496, 20.07], [1.899, 5.061, 16.127], [7.8, 5.236, 16.615], [4.837, 0.896, 15.663], [7.054, 0.662, 23.41], [8.805, 8.498, 22.307], [3.514, 7.434, 18.633], [1.803, 4.614, 23.783], [8.809, 9.87, 23.775], [5.315, 6.288, 20.466], [9.916, 9.931, 16.087], [1.804, 8.495, 22.307], [8.001, 9.406, 16.553], [1.7, 3.214, 20.235], [2.685, 0.689, 19.5], [5.303, 1.811, 23.838], [5.304, 3.25, 22.31], [5.308, 8.496, 22.308], [1.799, 7.056, 23.837], [7.056, 9.907, 21.826], [0.05, 5.91, 23.413], [7.134, 6.056, 19.894], [3.673, 4.491, 18.746], [1.806, 3.248, 22.308], [3.552, 5.909, 23.415], [5.772, 8.165, 16.344], [8.803, 1.81, 23.837], [7.056, 4.655, 21.828], [7.163, 9.457, 19.539], [2.883, 2.302, 17.358], [7.2, 7.542, 18.515], [3.864, 6.608, 16.331], [6.005, 9.989, 16.359], [0.282, 9.256, 14.471], [0.708, 1.263, 13.267], [9.75, 6.933, 15.806], [8.24, 4.211, 13.719], [4.66, 7.267, 13.984], [6.662, 4.514, 18.785], [9.137, 1.498, 10.737], [0.232, 0.805, 19.693], [4.761, 3.178, 14.393], [9.044, 0.694, 14.476], [0.698, 0.908, 16.453], [0.139, 3.309, 18.038], [4.864, 9.412, 12.794], [2.316, 2.255, 14.81], [0.554, 5.851, 15.006], [10.476, 8.889, 17.809]]}, "structure_after_r2SCAN": {"cell_angstrom": [10.5, 10.5, 29.0], "elements": "Si O O O O Si Si O O O Si O Si O O Si Si O Si Si O O O O O O O Si O O Si O O O O O O O Si O Si Si O O Si O Si O O O O Si O O O O Si O O O Si O O Si O O Si O O Si Si Si O Hf Hf O O O O O O O O Hf O Hf O O O O O Hf O Hf O Hf O O O O O Hf Hf O O Hf Hf O O O O O Hf Hf O O O O Hf Hf O O O O Hf Hf O O O O Hf Hf O O Hf Hf O Hf Hf O O O Hf O O Sr Ta O Sr O Sr O O O Sr Sr O O O Sr O Ta O", "tags": "0000010110110111001010101011001011000011011001010110110111100001101001002212221211111122212121211221211122121112221111221221121112222221122122111111111111111111111", "positions_angstrom": [[2.89, 8.423, 5.733], [7.888, 6.806, 6.081], [8.286, 2.009, 7.059], [9.665, 8.575, 5.585], [4.387, 8.602, 5.158], [7.55, 0.818, 13.786], [6.776, 9.222, 8.614], [4.078, 3.174, 9.904], [0.61, 5.793, 13.007], [8.072, 8.752, 7.751], [2.02, 9.379, 11.008], [1.979, 7.399, 14.816], [1.938, 3.24, 6.8], [7.294, 10.42, 9.544], [5.968, 5.027, 13.118], [8.887, 5.939, 9.839], [1.843, 8.073, 8.274], [3.144, 2.26, 6.32], [6.797, 4.287, 16.985], [1.388, 6.0, 6.275], [6.421, 2.089, 10.448], [4.971, 0.527, 5.568], [1.819, 8.523, 12.389], [1.742, 9.541, 5.376], [8.689, 7.516, 10.319], [8.966, 5.626, 8.269], [7.349, 5.58, 10.376], [6.007, 6.586, 13.425], [0.643, 9.047, 7.733], [0.4, 2.81, 6.496], [0.133, 1.148, 10.105], [2.182, 4.626, 6.037], [2.861, 9.918, 14.396], [6.615, 10.186, 14.496], [7.006, 9.18, 5.323], [5.868, 2.868, 6.012], [1.496, 6.551, 7.806], [10.315, 5.756, 5.977], [1.795, 8.765, 13.986], [6.21, 8.042, 9.576], [8.16, 8.385, 6.156], [7.587, 0.975, 10.731], [6.974, 2.301, 13.79], [10.125, 0.452, 6.105], [8.85, 5.644, 6.646], [1.45, 2.066, 10.444], [0.329, 9.528, 6.195], [2.055, 8.239, 9.836], [4.987, 1.571, 8.071], [10.358, 3.391, 12.425], [2.011, 4.438, 11.029], [9.874, 1.693, 7.077], [0.598, 10.245, 10.784], [7.368, 0.288, 12.185], [2.157, 7.042, 5.298], [6.432, 7.502, 12.058], [7.087, 7.192, 10.64], [10.096, 5.245, 10.596], [7.314, 6.874, 14.38], [5.635, 9.435, 7.488], [4.702, 1.822, 6.479], [6.578, 3.609, 8.374], [3.113, 8.473, 7.35], [0.549, 4.669, 11.793], [3.296, 10.28, 11.155], [1.97, 3.516, 8.385], [2.426, 3.303, 9.927], [10.328, 1.296, 8.562], [8.047, 4.34, 6.182], [5.497, 2.647, 9.219], [7.188, 3.207, 6.904], [5.518, 9.542, 5.874], [3.696, 2.182, 21.828], [0.195, 0.711, 23.221], [1.208, 3.229, 16.216], [7.191, 2.181, 21.833], [5.441, 4.669, 23.598], [5.446, 7.11, 23.649], [9.063, 8.644, 20.062], [5.447, 9.918, 23.594], [5.488, 9.079, 20.014], [1.443, 6.067, 19.43], [8.904, 3.353, 20.008], [3.674, 9.414, 19.2], [7.323, 2.735, 17.104], [0.126, 4.477, 19.49], [0.192, 4.709, 21.641], [0.19, 7.433, 21.836], [0.201, 9.96, 21.637], [8.433, 0.731, 19.346], [1.948, 9.916, 23.592], [3.571, 6.034, 19.74], [3.693, 4.71, 21.643], [3.544, 2.659, 19.108], [0.194, 2.184, 21.835], [7.302, 2.353, 19.065], [1.855, 8.723, 20.017], [3.694, 7.43, 21.838], [8.942, 4.669, 23.597], [5.467, 4.536, 16.15], [7.198, 7.429, 21.83], [7.761, 7.333, 16.257], [0.211, 7.743, 19.263], [3.968, 9.828, 17.15], [1.948, 1.857, 23.645], [3.696, 0.711, 23.22], [2.962, 0.744, 16.034], [8.94, 7.113, 23.656], [9.385, 6.088, 19.376], [10.284, 4.232, 15.111], [6.27, 0.341, 18.089], [3.7, 9.955, 21.638], [7.194, 5.963, 23.225], [8.942, 3.299, 22.123], [5.448, 2.559, 19.9], [1.926, 5.137, 16.032], [7.918, 5.353, 16.528], [4.854, 1.077, 15.569], [7.193, 0.713, 23.224], [8.943, 8.549, 22.121], [3.632, 7.528, 18.469], [1.941, 4.665, 23.597], [8.948, 9.922, 23.589], [5.442, 6.363, 20.32], [9.949, 9.977, 16.016], [1.943, 8.546, 22.121], [8.043, 9.506, 16.617], [1.84, 3.262, 20.049], [2.845, 0.741, 19.163], [5.442, 1.862, 23.651], [5.443, 3.301, 22.123], [5.447, 8.547, 22.122], [1.938, 7.108, 23.651], [7.194, 9.959, 21.64], [0.189, 5.961, 23.226], [7.254, 6.051, 19.746], [3.833, 4.58, 18.572], [1.944, 3.299, 22.121], [3.691, 5.961, 23.228], [5.853, 8.233, 16.277], [8.942, 1.862, 23.65], [7.195, 4.707, 21.642], [7.348, 9.517, 19.327], [2.939, 2.476, 17.189], [7.314, 7.569, 18.412], [3.966, 6.607, 16.21], [5.923, 10.102, 16.358], [0.348, 9.381, 14.366], [0.662, 1.288, 13.195], [9.794, 7.116, 15.689], [8.24, 4.285, 13.672], [4.673, 7.304, 13.904], [6.743, 4.532, 18.637], [9.153, 1.472, 10.758], [0.383, 0.871, 19.453], [4.777, 3.24, 14.258], [9.031, 0.724, 14.447], [0.748, 0.944, 16.406], [0.21, 3.33, 17.91], [4.886, 9.452, 12.747], [2.304, 2.278, 14.692], [0.586, 5.977, 14.931], [10.632, 8.945, 17.692]]}, "run_times": ["melt and quench of 2 cells with the learned potential PET-MAD, 64 runs (163 atoms): 2,571 to 5,003 s each on 4 vCPUs (AMD EPYC, Intel Xeon).", "r²SCAN relaxation, 128 runs (163 atoms): 130 to 856 s each on 16 vCPUs (AMD EPYC, Intel Xeon).", "HSE06 single point, 4 runs (163 atoms): 419 to 709 s each on 16 vCPUs (AMD EPYC, Intel Xeon)."]}